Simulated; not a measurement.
{"formula": "Ni13Pt3", "space_group": "Amm2", "property": "plasma frequency and Fermi velocity", "method": {"name": "r²SCAN", "program": "The DFT code and BoltzTraP2 26.3.1", "known_error": "In our tests on 28 metals, its plasma frequencies missed the measured ones by 13% in the median and were mostly too high, most of all in the magnets Fe and FeSn, at 1.7 and 2.6 times the measured."}, "notes": ["BoltzTraP2 interpolated the bands from 3268 irreducible k-points. The sums over the Fermi surface are at 300 K, without spin–orbit coupling. The plasma frequency is Drude's, unscreened. All electrons are taken to have one mean free path λ, which isn't calculated. Correlations that make electrons heavier are left out.", "These are the figures of the magnetic order that is given, and can change much with that order.", "The remaining notes are on the crystal's structure and ground state.", "r²SCAN can give a metal moments that are too large, or that the real one lacks, and can choose the wrong order."], "values": {"plasma_frequency_eV": 5.5, "rms_fermi_velocity_1e5_m_per_s": 3.27, "resistivity_times_mean_free_path_1e-16_ohm_m2": 7.3, "lowest_plasma_frequency_eV": 5.46, "highest_plasma_frequency_eV": 5.53, "resistivity_times_mean_free_path_along_best_axis_1e-16_ohm_m2": 7.06, "resistivity_times_mean_free_path_along_worst_axis_1e-16_ohm_m2": 7.8, "spin_polarisation_of_current_percent": 38}, "structure": {"cell": {"a": 7.168, "b": 7.147, "c": 7.233}, "sites": [["Ni", "2a", 0, 0, 0], ["Ni", "2a", 0, 0, 0.4829], ["Ni", "2b", 0.5, 0, 0.4876], ["Ni", "4c", 0.2464, 0, 0.2478], ["Ni", "4d", 0, 0.2404, 0.2417], ["Ni", "4e", 0.5, 0.2472, 0.2486], ["Ni", "8f", 0.2437, 0.2488, 0.4915], ["Pt", "2b", 0.5, 0, 0.0054], ["Pt", "4c", 0.243, 0, 0.7376]], "relaxed_in": "r²SCAN", "starting_structure": "a calculated one from the Alexandria database"}, "ground_state": {"method": "r²SCAN", "program": "dft", "energy_above_hull_meV_per_atom": 23, "magnetic_order": "ferromagnetic"}, "notes_on_the_results": {"notes": ["The plasma frequency is 5.53 eV along c, 5.52 along b and 5.46 along a, with a root mean square of 5.50.", "The resistivity times λ is 7.06 × 10⁻¹⁶ Ω m² along b, 7.09 along c and 7.80 along a, with a harmonic mean of 7.30.", "The mean plasma frequency is 4.57 eV for the majority spin and 3.07 eV for the minority spin, which add in squares. In these sums the two spins have 0.15 and 1.11 states per eV and atom, with root-mean-square velocities of 7.84 and 1.94 × 10⁵ m/s. With one relaxation time, the current's spin polarisation is 38%, in favour of the majority spin."]}, "run_times": {"this_property": ["r²SCAN single point with band energies, 30 runs (16 atoms, 500 k-points, spin-polarised): from 83 s (bands at 80 k-points) to 2.5 min (bands at 254 k-points) on 16 vCPUs (AMD EPYC), summing to 62 min.", "BoltzTraP2, band interpolation and Boltzmann transport, 4 runs (16 atoms): from 26 s (34 bands, 200 irreducible k-points) to 39 s (34 bands, 1,267 irreducible k-points) on 4 vCPUs (AMD EPYC), summing to 2.3 min.", "BoltzTraP2, band interpolation and Boltzmann transport (16 atoms, 34 bands, 3,268 irreducible k-points): 80 s on 32 vCPUs (AMD EPYC).", "Together these used 17 vCPU-hours."]}}